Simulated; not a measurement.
{"formula": "TiFe", "space_group": "Pm-3m", "property": "relaxed structure and ground state", "method": {"name": "rVV10", "program": "VASP 6.6.1", "in_general": "The crystal is relaxed with density functional theory in VASP, a plane-wave PAW code, using rVV10, a nonlocal van der Waals functional, with spin. DFT starts from a learned potential's guess (PET-MAD or PET-OMat) where that lies near the starting structure, and from the starting structure too where the guess goes far. A few collinear magnetic orders are tried wherever a moment survives, and the relaxation keeps the starting symmetry unless such an order lowers it. All this is at 0 K, for perfectly ordered crystals, without zero-point energy, spin–orbit coupling or a Hubbard U. VASP gives the energies, forces and stresses, and our own optimiser moves the atoms and the cell, with the stress corrected for the finite cutoff."}, "structure": {"cell": {"a": 2.964}, "sites": [["Ti", "1a", 0, 0, 0], ["Fe", "1b", 0.5, 0.5, 0.5]], "relaxed_in": "rVV10", "starting_structure": "a measured one from the Crystallography Open Database", "before_relaxation": {"space_group": "Pm-3m", "cell": {"a": 2.976}, "sites": [["Ti", "1a", 0, 0, 0], ["Fe", "1b", 0.5, 0.5, 0.5]]}}, "values": {"volume_Å3_per_atom": 13.02, "density_g_per_cm3": 6.61, "formation_energy_eV_per_atom": -0.452, "band_gap_eV": 0.0, "magnetic_order": "none"}, "measured": ["Measured at an unlisted temperature: a = 2.976 Å (Ray et al., Metallurgical Transactions 3, 627, 1972; COD 1522778). The relaxed volume is 1.2% smaller."], "notes_on_the_results": {"notes": ["Relaxed TiFe: space group Pm-3m, 2 atoms in the primitive cell, 13.02 Å³ per atom, 6.61 g/cm³", "Neighbours: Ti has 8 Fe at 2.57 Å and 6 Ti at 2.96 Å. Fe has 8 Ti at 2.57 Å and 6 Fe at 2.96 Å.", "Formation energy: −0.452 eV per atom, from hcp Ti (space group P6_3/mmc) and ferromagnetic bcc Fe (space group Im-3m).", "Magnetism: no moments. No lower state came from starting with parallel or opposed spins.", "Band gap (rVV10): none, so it is a metal. Its electrons could fill whole bands, but these overlap the next by at least 0.97 eV. The density of states at the Fermi level, averaged over about 0.1 eV, is 0.23 per eV per atom."]}, "run_times": {"this_calculation": ["VASP, rVV10 single point, 15 runs (light settings): from 15 s (2 atoms, 2,048 k-points) to 2.5 min (8 atoms, 512 k-points, spin-polarised) on 16 vCPUs, summing to 13 min.", "The learned potential PET-OMat, finite-difference Hessian to precondition DFT's relaxation, 2 runs (2 atoms): 9 to 10 s each on 4 vCPUs (AMD EPYC).", "VASP, rVV10 relaxation, 2 runs (2 atoms): 42 s (2,048 k-points, 2 steps) and 66 s (4,394 k-points, 3 steps) on 16 vCPUs (AMD EPYC).", "VASP, rVV10 single point with band energies (2 atoms, 13×13×13 k-mesh, bands at 146 k-points): 35 s on 16 vCPUs (AMD EPYC).", "Together these used 4.1 vCPU-hours."]}}